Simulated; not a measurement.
{"formula": "CrPd4Cu", "space_group": "P4/mmm", "property": "orbital make-up of the electronic states", "method": {"name": "r²SCAN, with Löwdin's projections of the states", "program": "our DFT code", "known_error": "In our tests on 61 crystals, our DFT code and VASP agreed within 0.05 eV on a centre and 1 point on a share nine times in ten, but another choice of orbitals often changes a share by 10 to 60% of itself, and typically moves a centre by 0.1 eV, or by 0.3 for an early metal's d and 0.7 for a metal's p."}, "notes": ["Our DFT code projects the states on free atoms' orbitals, made orthogonal by Löwdin's method, and our own script averages over energy, so counts and shares are approximate.", "A shell's centre is the mean energy of the middle 80% of its filled states, over all its element's atoms, and its marks are the means around their 10% and 90% points. Its count includes its share of the bonds, so a formally empty shell has one too.", "Energies are from the Fermi level, and states are counted down to −12 eV, or −17 for Cr 3d. A shell may have gaps between its marks, so its centre is a mean and needn't be a level. Weight in a distant band can pull a mark far out, and the centre too.", "Densities of states are of both spins, and are converged to about 5%, except beside narrow peaks and in dips. Those at the Fermi level are averaged over about 0.1 eV, so beside a steep edge they take in its tail.", "The rest of the states lies in shells that aren't named, such as most elements' outer s, or in no orbital, as between the atoms. Most metals' empty p shells aren't projected on, so their neighbours' counts and shares take in part of that weight.", "The remaining notes are on the crystal's structure and ground state.", "r²SCAN puts the magnetic metals Cr, Fe and Co too low in energy beside many of their compounds, so one that has been made can seem unstable, most of all where that element is among its competing phases.", "r²SCAN can give a metal moments that are too large, or that the real one lacks, and can choose the wrong order."], "structure": {"cell": {"a": 2.758, "c": 11.168}, "sites": [["Cr", "1a", 0, 0, 0], ["Pd", "2g", 0, 0, 0.3446], ["Pd", "2h", 0.5, 0.5, 0.1641], ["Cu", "1d", 0.5, 0.5, 0.5]], "relaxed_in": "r²SCAN", "starting_structure": "a calculated one from the Alexandria database"}, "values": {"filled_shells": {"Cr 3d": {"electrons_per_atom": 4.8, "centre_eV": -1.96, "lower_mark_eV": -4.3, "upper_mark_eV": -0.5}, "Pd 4d": {"electrons_per_atom": 9.3, "centre_eV": -2.74, "lower_mark_eV": -4.7, "upper_mark_eV": -0.7}, "Cu 3d": {"electrons_per_atom": 9.8, "centre_eV": -2.11, "lower_mark_eV": -3.8, "upper_mark_eV": -0.7}}, "states_at_the_fermi_level_per_eV_per_atom": 0.59, "mean_states_per_eV_per_atom_in_ranges_from_the_fermi_level": {"−1.5 to 0 eV": 1.73, "−0.3 to 0 eV": 0.92, "0 to 0.3 eV": 0.55, "0 to 1.5 eV": 0.4}, "shares_at_the_fermi_level_percent": {"Pd 4d": 61, "Cr 3d": 19, "Cu 3d": 5, "the rest": 14}, "states_at_the_fermi_level_per_eV_per_atom_of_its_element": {"Cr 3d": 0.68, "Pd 4d": 0.54, "Cu 3d": 0.19}}, "ground_state": {"method": "r²SCAN", "program": "our DFT code", "energy_above_hull_meV_per_atom": 12, "magnetic_order": "antiferromagnetic"}, "notes_on_the_results": {"notes": ["Within 1.5 eV of the Fermi level the density of states, per eV and atom and averaged over about 0.1 eV, is highest (2.29) at −1.05 eV. Within 1.5 eV of the Fermi level it is lowest (0.23) at +1.25 eV."]}, "run_times": {"this_property": ["Our DFT code, r²SCAN single point with density of states (12 atoms, 324 k-points, 1,734-point k-mesh for the density of states, spin-polarised): 31 s on 16 vCPUs (AMD EPYC)."]}}